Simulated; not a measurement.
{"material": "Fm-3m Fe₃Al(111) on P6₄22 TaSi₂(0001)", "family": "joints between two conductors", "design": {"substrate": "TaSi2", "film": "Fe3Al", "fit": 1}, "method": "One abrupt interface between two stoichiometric slabs in vacuum, at 0 K, with the film strained to the substrate. Indices are on the axes of each space group's standard setting. Each crystal was relaxed beforehand in r²SCAN+rVV10 in VASP. The learned potential PET-MAD ranked its faces and endings, and with D3 chose the arrangement, and but for magnetic metals and some other magnets set the film's thinning and inner displacements and each slab's far face, which DFT holds as they are. r²SCAN+rVV10 in our DFT code (PAW, 480 eV, dipole correction) relaxed up to 6 Å on each side of the interface, and the same atoms of each slab alone, for up to three pairs of endings. The values are those of the pair with the highest work of separation less the cost of its two cuts, which is the potential's less what the bare slabs gain in DFT.", "check_against_measurements": {"summary": "The works were compared with published values for 30 pairs. The 6 pairs of solid elements, whose values rest on estimated surface energies, were 0.27 J/m² off (root mean square), but the 24 of a metal on a carbide, nitride or boride, mostly measured as liquid drops and then raised by 28% (the median by which the solid metals' calculated surface energies exceed their liquids' measured surface tensions), were 1.3 J/m² too high on average, and their differences hardly beat predicting none (1.15 against 1.26 J/m²). The work functions of 41 faces, nearly all of elements, were 0.31 eV off, and 0.11 eV too low on average. Works between other compounds, and the distance, are unchecked. About a fifth of the library was added after this comparison: most of its magnets, ordered alloys and semimetals, every crystal of over 24 atoms, and those with Pr, Nd or a noble gas.", "properties": {"work of separation": {"bar": "missed, with an error in a change of 1.18 J/m², against a bar of 0.45 and 1.44 for predicting no change", "least_change_taken_as_resolved": "1.45 J/m²"}, "contact potential": {"bar": "missed, with an error in a change of 0.41 eV, against a bar of 0.30 and 0.82 for predicting no change", "least_change_taken_as_resolved": "0.45 eV"}}}, "warnings": ["r²SCAN often makes a magnetic metal's moments too large, as it may Fe₃Al's.", "Nothing tests how far the two crystals would react in time, or whether this interface could be grown. Other faces, endings or oxygen contents can give very different values."], "substrate": {"formula": "TaSi2", "space_group": "P6_422", "lattice_lengths_A": [4.767, 4.767, 6.553], "face": "(0001)", "cells_in_the_ending": 1, "outer_planes_before_relaxing": "TaSi₂, TaSi₂ at 2.2 Å", "on_the_relaxed_bare_face": "each element's outermost atom lies at a depth of 0.0 Å for Si and 0.2 Å for Ta", "bare_work_function_eV": 4.32}, "film": {"formula": "Fe3Al", "space_group": "Fm-3m", "lattice_lengths_A": [5.755, 5.755, 5.755], "face": "(111)", "cells_in_the_ending": 1, "outer_planes_before_relaxing": "Fe, Fe at 0.8 Å, Al at 1.7 Å, Fe at 2.5 Å", "on_the_relaxed_bare_face": "each element's outermost atom lies at a depth of 0.0 Å for Fe and 1.3 Å for Al", "note": "The lattice lengths are the unstrained crystal's, and the bare levels the strained film's.", "bare_work_function_eV": 3.95}, "fit": "4 cells of Fe₃Al(111) on 3 of TaSi₂(0001), with [1-10] along [1-100], in 59.0 Å² and 118 atoms; the film is strained by +1.5% and +1.5% in the plane and −1.6% along its normal", "values": {"work_of_separation_J_per_m2": 4.58, "shortest_distance_across_A": 2.28, "contact_potential_eV": -0.37}, "standard_errors": {}, "definitions": {"work_of_separation_J_per_m2": "The energy to part the interface into two relaxed slabs, with the film still strained.", "shortest_distance_across_A": "The shortest distance between an atom of the substrate and one of the film.", "contact_potential_eV": "The film's work function less the substrate's, on the bare faces that join."}, "search": ["the learned potential PET-MAD, with D3's dispersion, relaxed 30 placings of 3 pairs of endings, and has a work of separation of 4.81 J/m² for this one", "TaSi₂ ends, before relaxing and in one cell of its face, in TaSi₂, TaSi₂ at 2.2 Å", "Fe₃Al ends, before relaxing and in one cell of its face, in Fe, Fe at 0.8 Å, Al at 1.7 Å, Fe at 2.5 Å", "the potential has no spin, and was given Cr in place of Fe", "in the search, magnetic Fe₃Al kept its bulk's structure throughout"], "other_endings": ["in the same DFT with Fe₃Al ending in Fe, Fe at 0.8 Å, Fe at 1.7 Å, Al at 2.5 Å, which ranks 0.18 J/m² behind: contact potential −0.51 eV and work of separation 4.12 J/m², with a bare work function of 3.81 eV for Fe₃Al and Fe–Si nearest across (its joined cell's furthest atom, of Si, moved 1.46 Å; less sure, for a rearranged joined cell and the start of a reaction or of mixing)"], "bonding": "shortest distance across 2.28 Å (Fe–Si, the film's atom first); contacts within 1.17 times their covalent radii and 0.7 Å of both atoms' shortest: Fe–Si 20.3 per nm² at 2.28–2.55 Å, Fe–Ta 18.6 per nm² at 2.36–3.14 Å, Al–Ta 1.7 per nm² at 2.99 Å", "magnetism": ["bulk Fe₃Al is ferromagnetic, with 2.6 µB on Fe and 7.3 µB for each formula unit, which came lowest from 10 collinear starts in VASP's r²SCAN before it was relaxed, by 131 meV for each magnetic atom; longer and non-collinear orders weren't tried, and the real crystal's may differ", "in our DFT code's spheres, which differ from VASP's, its magnetic atoms nearest the interface have 2.2 to 2.6 µB on Fe, against 2.6 to 2.8 µB on Fe at the bare face; inside the slab they have 2.6 to 2.7 µB on Fe", "with spins started as in the bulk, the joined cell has 119.5 µB, and its parts 123.6"], "moments_of_the_structures_atoms_bohr_magnetons": [0.01, 0.0, 0.0, -0.0, -0.0, -0.0, -0.0, 0.0, 0.0, 0.01, -0.0, -0.0, -0.0, 0.01, -0.0, -0.04, -0.03, -0.03, 0.0, 0.0, 0.0, 0.0, -0.0, -0.0, 0.0, 0.0, 0.0, 0.01, 0.0, 0.0, -0.02, 0.0, 0.01, -0.13, -0.03, -0.03, 0.01, 0.0, 0.0, 0.0, 0.0, -0.0, -0.01, 0.0, 0.0, -0.01, 0.0, -0.0, -0.02, -0.0, -0.0, 0.0, -0.03, -0.03, 2.95, -0.12, 2.69, 2.7, 2.59, -0.1, 2.54, 2.64, 2.6, -0.09, 2.73, 2.68, 2.55, -0.11, 2.5, 2.35, 2.97, -0.12, 2.69, 2.7, 2.62, -0.1, 2.65, 2.67, 2.59, -0.11, 2.72, 2.7, 2.64, -0.09, 2.56, 2.18, 2.97, -0.12, 2.69, 2.7, 2.6, -0.1, 2.66, 2.65, 2.59, -0.11, 2.74, 2.7, 2.64, -0.1, 2.56, 2.2, 2.97, -0.12, 2.7, 2.7, 2.59, -0.1, 2.64, 2.64, 2.61, -0.11, 2.73, 2.64, 2.6, -0.11, 2.45, 2.26], "structure": {"cell_A": [[0.0, 8.257, 0.0], [-7.151, -4.129, 0.0], [0.0, 0.0, 38.4]], "symbols": "Ta Si Si Ta Si Si Ta Si Si Ta Si Si Ta Si Si Ta Si Si Ta Si Si Ta Si Si Ta Si Si Ta Si Si Ta Si Si Ta Si Si Ta Si Si Ta Si Si Ta Si Si Ta Si Si Ta Si Si Ta Si Si Fe Al Fe Fe Fe Al Fe Fe Fe Al Fe Fe Fe Al Fe Fe Fe Al Fe Fe Fe Al Fe Fe Fe Al Fe Fe Fe Al Fe Fe Fe Al Fe Fe Fe Al Fe Fe Fe Al Fe Fe Fe Al Fe Fe Fe Al Fe Fe Fe Al Fe Fe Fe Al Fe Fe Fe Al Fe Fe", "substrate_atoms": 54, "positions_from_the_learned_potential_A": [[-3.57, 2.06, 6.8], [-6.0, 3.4, 6.69], [-1.16, 0.73, 6.69], [-2.38, 0.0, 8.89], [-2.38, 2.82, 8.9], [-4.77, 1.31, 8.9], [-1.19, 2.06, 11.06], [-3.52, 3.47, 11.06], [-3.63, 0.67, 11.07], [-3.6, 2.05, 13.23], [-6.02, 3.46, 13.24], [-1.18, 0.64, 13.21], [-2.38, 0.01, 15.44], [-2.46, 2.91, 15.26], [-4.8, 1.33, 15.54], [-1.2, 2.05, 17.17], [-3.45, 3.38, 17.65], [-3.47, 0.8, 17.71], [-5.96, -2.06, 6.8], [-1.23, 3.4, 6.69], [-3.54, 4.86, 6.69], [-4.77, 4.13, 8.89], [-4.76, -1.31, 8.9], [-0.0, 1.31, 8.9], [-3.58, 6.19, 11.06], [-5.91, -0.66, 11.06], [-6.01, -3.46, 11.07], [-5.94, -2.06, 13.23], [-1.2, 3.48, 13.22], [-3.51, 4.81, 13.25], [-4.77, 4.13, 15.39], [-4.77, -1.31, 15.47], [-7.07, -2.93, 15.27], [-3.6, 6.16, 17.69], [-6.11, -0.85, 17.76], [-6.07, -3.36, 17.65], [-1.19, 6.19, 6.8], [-3.61, -0.73, 6.69], [-5.93, 0.73, 6.69], [-0.0, 4.13, 8.89], [-7.15, 2.82, 8.9], [-2.38, 5.44, 8.9], [-5.96, 2.06, 11.06], [-1.14, 7.59, 11.06], [-1.24, 4.79, 11.07], [-1.18, 6.19, 13.25], [-3.64, -0.65, 13.26], [-5.9, 0.66, 13.26], [-0.0, 4.12, 15.44], [-7.12, 2.75, 15.54], [-2.37, 5.49, 15.47], [-5.96, 2.07, 17.93], [-1.14, -0.57, 17.7], [-1.26, 4.63, 17.74], [-1.19, 2.06, 31.71], [-5.96, -2.07, 30.89], [-7.15, -0.01, 30.07], [-1.19, 2.06, 29.25], [-5.96, -2.07, 28.44], [-7.15, -0.01, 27.62], [-1.19, 2.06, 26.8], [-5.96, -2.07, 25.98], [-7.15, -0.01, 25.17], [-1.19, 2.06, 24.35], [-5.96, -2.07, 23.53], [-7.15, -0.01, 22.72], [-1.19, 2.06, 21.9], [-5.96, -2.07, 21.08], [-7.15, -0.01, 20.26], [-1.19, 2.06, 19.45], [-1.19, 6.18, 31.71], [-5.96, 2.06, 30.89], [-7.15, 4.12, 30.07], [-1.19, 6.18, 29.25], [-5.96, 2.06, 28.44], [-7.15, 4.12, 27.62], [-1.19, 6.18, 26.8], [-5.96, 2.06, 25.98], [-7.15, 4.12, 25.17], [-1.19, 6.18, 24.35], [-5.96, 2.06, 23.53], [-7.15, 4.12, 22.72], [-1.19, 6.18, 21.9], [-5.96, 2.06, 21.08], [-7.15, 4.12, 20.26], [-1.19, 6.18, 19.45], [-4.76, -0.01, 31.71], [-2.38, -0.01, 30.89], [-3.57, 2.06, 30.07], [-4.76, -0.01, 29.25], [-2.38, -0.01, 28.44], [-3.57, 2.06, 27.62], [-4.76, -0.01, 26.8], [-2.38, -0.01, 25.98], [-3.57, 2.06, 25.17], [-4.76, -0.01, 24.35], [-2.38, -0.01, 23.53], [-3.57, 2.06, 22.72], [-4.76, -0.01, 21.9], [-2.38, -0.01, 21.08], [-3.57, 2.06, 20.26], [-4.76, -0.01, 19.45], [-4.76, 4.12, 31.71], [-2.38, 4.12, 30.89], [-3.57, 6.18, 30.07], [-4.76, 4.12, 29.25], [-2.38, 4.12, 28.44], [-3.57, 6.18, 27.62], [-4.76, 4.12, 26.8], [-2.38, 4.12, 25.98], [-3.57, 6.18, 25.17], [-4.76, 4.12, 24.35], [-2.38, 4.12, 23.53], [-3.57, 6.18, 22.72], [-4.76, 4.12, 21.9], [-2.38, 4.12, 21.08], [-3.57, 6.18, 20.26], [-4.76, 4.12, 19.45]], "relaxed_positions_A": [[-3.57, 2.06, 6.8], [-6.0, 3.4, 6.69], [-1.16, 0.73, 6.69], [-2.38, 0.0, 8.89], [-2.38, 2.82, 8.9], [-4.77, 1.31, 8.9], [-1.19, 2.06, 11.06], [-3.52, 3.47, 11.06], [-3.63, 0.67, 11.07], [-3.59, 2.06, 13.26], [-6.03, 3.46, 13.27], [-1.15, 0.65, 13.25], [-2.39, -0.01, 15.46], [-2.4, 2.85, 15.39], [-4.8, 1.32, 15.52], [-1.2, 2.05, 17.45], [-3.48, 3.44, 17.67], [-3.55, 0.76, 17.68], [-5.96, -2.06, 6.8], [-1.23, 3.4, 6.69], [-3.54, 4.86, 6.69], [-4.77, 4.13, 8.89], [-4.76, -1.31, 8.9], [-0.0, 1.31, 8.9], [-3.58, 6.19, 11.06], [-5.91, -0.66, 11.06], [-6.01, -3.46, 11.07], [-5.95, -2.06, 13.25], [-1.24, 3.47, 13.25], [-3.51, 4.79, 13.27], [-4.78, 4.12, 15.43], [-4.76, -1.32, 15.48], [-7.14, -2.87, 15.39], [-3.58, 6.18, 17.7], [-6.07, -0.81, 17.74], [-6.0, -3.35, 17.67], [-1.19, 6.19, 6.8], [-3.61, -0.73, 6.69], [-5.93, 0.73, 6.69], [-0.0, 4.13, 8.89], [-7.15, 2.82, 8.9], [-2.38, 5.44, 8.9], [-5.96, 2.06, 11.06], [-1.14, 7.59, 11.06], [-1.24, 4.79, 11.07], [-1.19, 6.19, 13.26], [-3.64, -0.66, 13.27], [-5.9, 0.66, 13.27], [-0.0, 4.12, 15.45], [-7.13, 2.8, 15.52], [-2.4, 5.44, 15.48], [-5.98, 2.04, 17.78], [-1.15, -0.67, 17.68], [-1.24, 4.69, 17.74], [-1.17, 2.1, 31.64], [-5.94, -2.03, 30.82], [-7.13, 0.03, 30.01], [-1.17, 2.1, 29.19], [-5.94, -2.03, 28.37], [-7.13, 0.03, 27.56], [-1.17, 2.1, 26.74], [-5.94, -2.03, 25.92], [-7.13, 0.03, 25.1], [-1.17, 2.09, 24.38], [-5.97, -2.05, 23.41], [-7.13, 0.03, 22.59], [-1.2, 2.05, 22.03], [-6.0, -2.07, 20.85], [-7.13, 0.03, 19.9], [-1.17, 2.1, 19.81], [-1.17, 6.23, 31.64], [-5.94, 2.1, 30.82], [-7.13, 4.16, 30.01], [-1.17, 6.23, 29.19], [-5.94, 2.1, 28.37], [-7.13, 4.16, 27.56], [-1.17, 6.23, 26.74], [-5.94, 2.1, 25.92], [-7.13, 4.16, 25.1], [-1.17, 6.22, 24.27], [-5.94, 2.08, 23.36], [-7.12, 4.12, 22.6], [-1.19, 6.2, 21.8], [-5.94, 2.09, 20.77], [-7.15, 4.13, 19.75], [-1.27, 6.19, 19.48], [-4.74, 0.03, 31.64], [-2.36, 0.03, 30.82], [-3.55, 2.1, 30.01], [-4.74, 0.03, 29.19], [-2.36, 0.03, 28.37], [-3.55, 2.1, 27.56], [-4.74, 0.03, 26.74], [-2.36, 0.03, 25.92], [-3.55, 2.1, 25.1], [-4.75, 0.03, 24.26], [-2.35, 0.04, 23.39], [-3.59, 2.08, 22.6], [-4.75, 0.0, 21.78], [-2.35, 0.04, 20.79], [-3.57, 2.07, 19.75], [-4.73, -0.06, 19.46], [-4.74, 4.16, 31.64], [-2.36, 4.16, 30.82], [-3.55, 6.23, 30.01], [-4.74, 4.16, 29.19], [-2.36, 4.16, 28.37], [-3.55, 6.23, 27.56], [-4.74, 4.16, 26.74], [-2.36, 4.16, 25.92], [-3.55, 6.23, 25.1], [-4.75, 4.15, 24.28], [-2.36, 4.13, 23.41], [-3.56, 6.2, 22.69], [-4.76, 4.13, 21.81], [-2.37, 4.09, 20.85], [-3.58, 6.19, 20.28], [-4.73, 4.19, 19.52]], "largest_force_eV_per_A": 0.068}, "run_times": ["structure search with the learned potential PET-MAD and D3 (118 atoms): 148 s on 16 vCPUs (Intel Xeon).", "r²SCAN+rVV10 relaxation of a slab in our DFT code, 5 runs (54 to 118 atoms): 123 to 2,887 s each on 16 vCPUs (Intel Xeon).", "r²SCAN+rVV10 single point of a slab in our DFT code, 4 runs (64 to 118 atoms): 215 to 876 s each on 60 vCPUs (Intel Xeon).", "r²SCAN+rVV10 single point of a slab in our DFT code (54 atoms): 53 s on 16 vCPUs (Intel Xeon)."]}